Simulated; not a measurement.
{"formula": "La3AlSn3", "space_group": "C2/m", "property": "electric field gradients and quadrupole couplings", "method": {"name": "r²SCAN", "program": "dft", "known_error": "In our tests on 74 crystals, none a known magnet or with a U, 83 quadrupole couplings lay typically 10% from the measured ones, but small ones can be far off, and in four salts with nearly degenerate d orbitals Fe's Mössbauer splittings were mostly 1.6 to 3 times too large."}, "notes": ["The gradients are for atoms at rest. Vzz is the tensor's principal value of largest size. A coupling is the size of eQVzz/h, for the isotope's tabulated quadrupole moment Q (Stone, IAEA, INDC(NDS)-0833, 2021). A site's number counts its element's sites in the structure's order.", "Spin–orbit coupling is left out, which can move the gradients at and beside Sn. In our tests it moved some heavy elements' by next to nothing, and Bi's in Bi₂Se₃ by over half.", "The gradients are those of the magnetic state, whose order, uneven filling of the orbitals or slight distortion can give a site a gradient or an asymmetry that the structure's symmetry forbids. Where it makes a site's atoms differ, the largest is given. An NQR line leaves out the hyperfine field of that order, which would split it."], "caution": "Some of these results are doubtful; see the notes after them.", "structure": {"cell": {"a": 12.01, "b": 4.692, "c": 15.531, "beta": 108.59}, "sites": [["La", "4i", 0.0148, 0, 0.3828], ["La", "4i", 0.1033, 0, 0.9215], ["La", "4i", 0.2346, 0, 0.2311], ["Al", "4i", 0.2739, 0, 0.6187], ["Sn", "4i", 0.3471, 0, 0.4553], ["Sn", "4i", 0.3793, 0, 0.9237], ["Sn", "4i", 0.4849, 0, 0.7686]], "relaxed_in": "r²SCAN", "starting_structure": "a calculated one from the Alexandria database"}, "values": {"sites": {"La1": {"Vzz_1e21_V_per_m2": 2.93, "asymmetry": 0.24, "isotope": "139La", "quadrupole_coupling_size_MHz": 14.6, "highest_NQR_line_MHz": 3.1}, "La2": {"Vzz_1e21_V_per_m2": 2.42, "asymmetry": 0.67, "isotope": "139La", "quadrupole_coupling_size_MHz": 12.1, "highest_NQR_line_MHz": 2.47}, "La3": {"Vzz_1e21_V_per_m2": -1.58, "asymmetry": 0.83, "isotope": "139La", "quadrupole_coupling_size_MHz": 7.89, "highest_NQR_line_MHz": 1.57}, "Al": {"Vzz_1e21_V_per_m2": 0.66, "asymmetry": 0.43, "Vzz_axis": "at 59° to its shortest bond (to Sn)", "isotope": "27Al", "quadrupole_coupling_size_MHz": 2.32, "highest_NQR_line_MHz": 0.674}, "Sn1": {"Vzz_1e21_V_per_m2": -5.66, "asymmetry": 0.99}, "Sn2": {"Vzz_1e21_V_per_m2": -16.2, "asymmetry": 0.03}, "Sn3": {"Vzz_1e21_V_per_m2": -13.5, "asymmetry": 0.62}}}, "ground_state": {"method": "r²SCAN", "program": "dft", "energy_above_hull_meV_per_atom": 28, "magnetic_order": "ferromagnetic"}, "notes_on_the_results": {"notes": ["By Löwdin's projections, Al's p orbital along the axis of Vzz holds 0.68 electrons, and the two across it 0.74 each on average. These counts move charge from anions to cations, so they compare only between sites with like neighbours, and to about 0.03 electron. In our tests an imbalance of under 0.2 electron followed the gradient poorly.", "At La1, La2, La3, Sn1, Sn2 and Sn3, a coarser mesh of k-points may change the gradient by up to a quarter, or by 0.04 × 10²¹ V/m² where it is small.", "Where the asymmetry is near 1, Vzz's sign and axis say little.", "The remaining notes are on the crystal's structure and ground state.", "DFT often gives a metal weak moments that the real one lacks, so this one's may not be real."]}, "run_times": {"this_property": ["r²SCAN single point with electric field gradients, 2 runs (14 atoms, spin-polarised): 84 s (288 k-points) and 2.0 min (432 k-points) on 16 vCPUs (AMD EPYC).", "r²SCAN single point (14 atoms, 288 k-points, spin-polarised): 1.9 min on 16 vCPUs (AMD EPYC).", "Together these used 86 vCPU-minutes."]}}